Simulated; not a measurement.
{"formula": "Bi4In2S9", "space_group": "P-3c1", "property": "effective masses", "method": {"name": "r²SCAN+rVV10 without spin–orbit coupling or phonons, as the bare bands' conductivity masses, averaged over each edge's carriers at 300 K", "program": "The DFT code and BoltzTraP2 26.3.1", "known_error": "Without spin–orbit coupling, masses in compounds of Tl, Pb, Bi, Po or At can be far off, and in our tests on two lead chalcogenides were about four times the measured ones or more."}, "notes": ["A carrier's mass is the harmonic mean over directions.", "The distance to the next band is the least at one k-point, among the states within 0.1 eV of the edge.", "Spin–orbit coupling on its heavy atoms can change the masses markedly.", "The remaining notes are on the crystal's structure and ground state.", "The ground state's band edges weren't searched for again with spin–orbit coupling, so its gap with that may be too wide. The ground state's two gaps alone don't show whether spin–orbit coupling has inverted the bands.", "Without spin–orbit coupling, the gap in r²SCAN+rVV10 of a compound of Pb, Bi or Po can be far wider than the real one, as it is in PbTe and Bi₂Te₃.", "With spin–orbit coupling a gap in r²SCAN+rVV10 is usually too narrow, unless the bands are inverted, so it needn't be nearer the real one than the gap without."], "values": {"electron_mass_mₑ": 0.3, "electron_masses_by_direction_mₑ": {"in the ab plane": 0.23, "along c": 0.72}, "electron_density_of_states_mass_mₑ": 0.32, "effective_density_of_conduction_states_at_300_K_per_cm3": 4.6e+18, "conduction_bottom_at": "Γ", "distance_to_the_next_conduction_band_eV": 0.13, "hole_mass_mₑ": 0.74, "hole_masses_by_direction_mₑ": {"in the ab plane": 1.0, "along c": 0.48}, "hole_density_of_states_mass_mₑ": 0.76, "effective_density_of_valence_states_at_300_K_per_cm3": 1.6e+19, "valence_top_at": "Γ", "distance_to_the_next_valence_band_eV": 0.25}, "structure": {"cell": {"a": 6.896, "c": 18.559}, "sites": [["Bi", "4d", "1/3", "2/3", 0.02], ["Bi", "4d", "1/3", "2/3", 0.3137], ["In", "4c", 0, 0, 0.1509], ["S", "6f", 0.2833, 0, 0.25], ["S", "12g", 0.0316, 0.348, 0.9142]], "relaxed_in": "r²SCAN+rVV10", "starting_structure": "a calculated one from the Alexandria database"}, "ground_state": {"method": "r²SCAN+rVV10", "program": "dft", "energy_above_hull_meV_per_atom": 69, "magnetic_order": "none"}, "run_times": {"this_property": ["r²SCAN+rVV10 single point with band energies, 6 runs (30 atoms, 36 k-points): from 13 s (bands at 14 k-points) to 86 s (bands at 320 k-points) on 16 vCPUs (AMD EPYC), summing to 5.1 min.", "BoltzTraP2, band interpolation and Boltzmann transport (30 atoms, 5 bands, 312 irreducible k-points): 5 s on 4 vCPUs (AMD EPYC).", "Together these used 82 vCPU-minutes."]}}